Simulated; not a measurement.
{"formula": "Li2SrZn2Ge2", "space_group": "R-3m", "property": "orbital make-up of the electronic states", "method": {"name": "r²SCAN, with Löwdin's projections of the states", "program": "our DFT code", "known_error": "In our tests on 61 crystals, our DFT code and VASP agreed within 0.05 eV on a centre and 1 point on a share nine times in ten, but another choice of orbitals often changes a share by 10 to 60% of itself, and typically moves a centre by 0.1 eV, or by 0.3 for an early metal's d and 0.7 for a metal's p."}, "notes": ["Our DFT code projects the states on free atoms' orbitals, made orthogonal by Löwdin's method, and our own script averages over energy, so counts and shares are approximate.", "A shell's centre is the mean energy of the middle 80% of its filled states, over all its element's atoms, and its marks are the means around their 10% and 90% points. Its count includes its share of the bonds, so a formally empty shell has one too.", "In our tests against measurement (in arXiv:1505.05245 and arXiv:2007.11150), r²SCAN put the d states of Zn and Cd 1.6 to 3.2 eV too high.", "Energies are from the Fermi level, and states are counted down to −17 eV. A shell may have gaps between its marks, so its centre is a mean and needn't be a level. Weight in a distant band can pull a mark far out, and the centre too.", "Densities of states are of both spins, and are converged to about 5%, except beside narrow peaks and in dips. Those at the Fermi level are averaged over about 0.1 eV, so beside a steep edge they take in its tail.", "The rest of the states lies in shells that aren't named, such as most elements' outer s, or in no orbital, as between the atoms. Most metals' empty p shells aren't projected on, so their neighbours' counts and shares take in part of that weight.", "The empty d shell of Sr is projected on for the shares, and not for the counts.", "The d shell of Sr is wide enough to take in part of the neighbours' states, so its weight at the Fermi level can be too high."], "structure": {"cell": {"a": 4.286, "c": 25.588}, "sites": [["Li", "6c", 0, 0, 0.1401], ["Sr", "3a", 0, 0, 0], ["Zn", "6c", 0, 0, 0.4293], ["Ge", "6c", 0, 0, 0.2473]], "relaxed_in": "r²SCAN", "starting_structure": "a calculated one from the Alexandria database"}, "values": {"filled_shells": {"Zn 3d": {"electrons_per_atom": 10.0, "centre_eV": -7.53, "lower_mark_eV": -7.7, "upper_mark_eV": -7.2}, "Ge 4s": {"electrons_per_atom": 1.6, "centre_eV": -8.51, "lower_mark_eV": -9.7, "upper_mark_eV": -4.1}, "Ge 4p": {"electrons_per_atom": 4.3, "centre_eV": -2.2, "lower_mark_eV": -5.0, "upper_mark_eV": -0.9}}, "states_at_the_fermi_level_per_eV_per_atom": 0.2, "mean_states_per_eV_per_atom_in_ranges_from_the_fermi_level": {"−1.5 to 0 eV": 0.37, "−0.3 to 0 eV": 0.15, "0 to 0.3 eV": 0.17, "0 to 1.5 eV": 0.16}, "shares_at_the_fermi_level_percent": {"Ge 4p": 33, "Sr 4d": 31, "Zn 3d": 1, "Ge 4s": 1, "the rest": 34}, "states_at_the_fermi_level_per_eV_per_atom_of_its_element": {"Sr 4d": 0.42, "Zn 3d": 0.008, "Ge 4s": 0.007, "Ge 4p": 0.23}}, "ground_state": {"method": "r²SCAN", "program": "our DFT code", "energy_above_hull_meV_per_atom": 0, "magnetic_order": "none"}, "notes_on_the_results": {"notes": ["Within 1.5 eV of the Fermi level the density of states, per eV and atom and averaged over about 0.1 eV, is highest (0.78) at −1.10 eV. It stays above half of that from −2.53 to −0.88 eV, which reaches beyond those 1.5 eV. Within 1.5 eV of the Fermi level it is lowest (0.11) at −0.30 eV."]}, "run_times": {"this_property": ["Our DFT code, r²SCAN single point with density of states, 2 runs (7 atoms, 10×10×10 k-mesh, 18×18×18 k-mesh for the density of states): 12 to 22 s each on 16 vCPUs.", "Of these, the runs added for the analysis of the shells (methods run: r²SCAN) used 5.9 vCPU-minutes.", "Of these, the runs added for the analysis of the Fermi level (methods run: r²SCAN) used 3.2 vCPU-minutes.", "A calculation may also rest on runs that weren't added for it."]}}